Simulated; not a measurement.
{"formula": "BaAg2SiTeS3", "space_group": "Cm", "property": "spin–orbit splittings at the band edges", "method": {"name": "r²SCAN with spin–orbit coupling", "program": "dft", "known_error": "In our tests on 11 semiconductors with no atom heavier than tellurium, r²SCAN's split-off energies were typically 5% under the measured ones (in Carrier and Wei, arXiv:cond-mat/0403409), while its gaps are usually too narrow, and its spin splittings have had only one test against measurement (Sakano et al., arXiv:1205.3005)."}, "notes": ["The bands, and so the gap, were made self-consistent with spin–orbit coupling, with no atom moved.", "Coordinates of k are in the reciprocal axes of the conventional cell.", "The remaining notes are on the crystal's structure and ground state.", "r²SCAN+rVV10 puts Cu's and Ag's filled d levels too high, so such a compound's gap is typically 0.6 to 1.1 eV too narrow, and can close."], "structure": {"cell": {"a": 8.259, "b": 9.503, "c": 6.393, "beta": 127.74}, "sites": [["Ag", "4b", 0, 0.2384, 0], ["Ba", "2a", 0.4866, 0, 0.4561], ["Si", "2a", 0.0443, 0, 0.5318], ["Te", "2a", 0.6852, 0, 0.1067], ["S", "2a", 0.0478, 0, 0.8669], ["S", "4b", 0.1769, 0.1863, 0.5141]], "relaxed_in": "r²SCAN+rVV10", "starting_structure": "a calculated one from the Open Quantum Materials Database"}, "values": {"r²SCAN_gap_without_the_coupling_eV": 1.27, "r²SCAN_gap_with_the_coupling_eV": 1.27, "valence_top_at": "zone-boundary point k = (1, 0, −0.5)", "conduction_bottom_at": "Γ", "valence_spin_splitting_meV": 0, "valence_spin_splitting_coefficient_α_eV_Å": 0.15, "conduction_spin_splitting_meV": 0, "conduction_spin_splitting_coefficient_α_eV_Å": "under 0.05"}, "ground_state": {"method": "r²SCAN+rVV10", "program": "dft", "energy_above_hull_meV_per_atom": 87, "magnetic_order": "none"}, "notes_on_the_results": {"notes": ["Without the coupling, neither edge is a threefold level that lies clear of the other bands, so no split-off energy is given.", "Spins at the valence edge: the band's two branches lie within 1 meV of each other. Near the zone-boundary point k = (1, 0, −0.5) they part by 2αk, with a linear coefficient α of 0.15 eV Å along [0 1 0] and next to nothing across it. The spins keep mostly to one axis, roughly along [1 0 1]. Their component along it makes up 96% of their squared length, with each direction of k weighted by its splitting squared. Rashba's pattern makes up 46% of the spins' squared length, with the same weights.", "Spins at the conduction edge: the band's two branches lie within 1 meV of each other. Near Γ they have no splitting that is linear in k, or one with a coefficient under 0.05 eV Å. The fit gives about 0.044, which is too small to be resolved here."]}, "run_times": {"this_property": ["r²SCAN single point, 2 runs (8 atoms): 16 s (48 k-points) and 31 s (192 k-points) on 4 vCPUs (Intel Xeon).", "r²SCAN single point with band energies, 2 runs (8 atoms, 48 k-points): 14 s (bands at 10 k-points) and 41 s (bands at 89 k-points) on 4 vCPUs (Intel Xeon).", "r²SCAN+SOC single point with band energies (8 atoms, 48 k-points, with a search for the band edges over many further k-points): 28 s on 16 vCPUs (AMD EPYC).", "Together these used 14 vCPU-minutes."]}}